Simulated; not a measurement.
{"step": "CH3NCH* → CH3N* + CH*", "face": "NiAl(100)", "about": "Part of a network of reactions for the thermal atomic layer deposition of NiAl on itself. The slab was cut from the crystal at rev-vdW-DF2's lattice (a = 2.881 Å), and is 8.6 Å thick, with its lowest 57% of atoms held and Al outermost. In rev-vdW-DF2 its surface energy is 26% above that of the lowest face that was tried, (110), at chemical potentials midway between those of the film's equilibria with its two neighbouring solids. In rev-vdW-DF2's tests of this slab with Cl, CO and an adatom, a finer k-mesh than the energies' moved an energy of adsorption by up to 0.02 eV (1.4%), a wider cell (where the site was the same) by 0.007 eV (0.4%), and more held layers by 0.03 eV (1.9%), where the percentages are of those energies' mean size.", "method": "Plane-wave PAW DFT in our DFT code. rev-vdW-DF2 made the structures and vibrations, from starts that learned potentials proposed, and r²SCAN+rVV10, optB88-vdW and RPBE are single points on those structures. optB88-vdW is close kin to rev-vdW-DF2, so their agreement shows little, and RPBE has no dispersion, so it binds large fragments too weakly. A star marks what is adsorbed. Each fragment is alone in its cell on a clean face, where a film that grows is crowded and rough. Energies are electronic, with no zero-point energy unless they say so. The slab is Al48Ni36, with its lowest 48 atoms held, in a cell of 1.00 nm² by 25 Å, with a dipole correction. Its k-mesh is 2×2 shifted for structures and 3×3 shifted for energies, which are extrapolated from a Gaussian smearing of 0.2 eV. Each energy had a search for lower electronic states. rev-vdW-DF2's also tested for a magnet, and the other methods have spin only where it found one. Wavenumbers are with the slab held still, so by the reduced mass the stretch of a bond to one of its atoms is too low, by up to about half where that atom is much the lighter. Reactants and products are each at their lowest found, and apart, from runs that aren't among those timed here. Atoms count as bonded within 1.22 times the sum of their covalent radii plus 0.1 Å, and hollows of different stacking aren't told apart.", "search": "The learned potential PET-MAD began 18 scans and 40 guesses with the bonds half made, and refined the lowest, which it also tried at 24 other places. Another learned potential climbed from 32 copies of the lowest tops. DFT tried 1 of the lowest paths, and a lower one may exist. Moves between sites and conformers are taken to be faster than the step. One calculator jumped between all these structures, which is the likely cause of any warning on its trajectory's energy.", "known_errors": ["Against 15 barriers of small molecules on Ru, Rh, Ir and NiAl, derived from measurements (three are those of functionals that match molecular beams, one of them RPBE), the mean absolute error was 0.41 eV (46% of the mean size) in rev-vdW-DF2, 0.50 (55%) in r²SCAN+rVV10, 0.35 (39%) in optB88-vdW and 0.16 (18%) in RPBE. On average rev-vdW-DF2 put the 7 from the gas 0.56 eV (77%) too low, the 5 splittings on the surface 0.29 eV (31%) too low and the 3 recombinations 0.28 eV (22%) too high. In rev-vdW-DF2, 29 differences between them of over 0.2 eV (0.87 on average) were 58% off, and 86% had the right sign. So rev-vdW-DF2 missed our pass mark (0.2 eV and 25%, with differences under 50% off and 85% right in sign). RPBE met it. Trends between faces are barely tested. No measured case had a halogen, a precursor or a large ligand, or was on Mo or a silicide.", "A random 162 steps were searched again on PET-MAD alone, about three times as hard and from another seed. In rev-vdW-DF2 its top was over 0.1 eV lower (about 14% of a typical barrier) in 24, and that much higher in 11. Only 10 of the lower ones were converged saddles that lead to the products, and those were at most 0.5 eV lower.", "As a test of the program alone, VASP made r²SCAN+rVV10 single points on the same structures for 1099 steps of smaller fragments without spin. Its barriers differed from our DFT code's by a mean 0.004 eV (0.6% of their mean size), and by at most 0.03."], "outcome": "The top is a saddle that was converged on DFT's forces, with a negative curvature along its mode. DFT relaxations from its two sides gave the structures before and after it. Those could stop at 0.05 eV/Å, so either may be a shelf and no true minimum.", "top_above_the_reactants_eV": {"rev-vdW-DF2": 1.22, "r²SCAN+rVV10": 1.28, "optB88-vdW": 1.12, "RPBE": 1.15, "range": "0.16 eV, 13% of their mean size (0.16 eV without RPBE)"}, "reaction_energy_eV": {"rev-vdW-DF2": 0.0, "r²SCAN+rVV10": 0.03, "optB88-vdW": -0.13, "RPBE": -0.12, "range": "0.16 eV, of values near zero (0.16 eV without RPBE)", "signs": "too near zero to tell"}, "rates": {"about": "By transition-state theory, at kT/h over the highest in free energy of the top and the two sides, with no tunnelling, diffusion or count of equivalent paths. Where two fragments meet, a constant is per site, and is to be multiplied by both coverages. The adsorbate's atoms vibrate harmonically on a rigid slab, with imaginary modes and those under 50 cm⁻¹ raised to that, which understates the entropy of what is loosely bound.", "°C": [200, 300, 400], "forward": {"rev-vdW-DF2_zero_point_change_to_the_top_eV": -0.1, "rev-vdW-DF2_prefactor_over_the_top_at_300_°C_per_s": "4.0e+13", "log10_rate_constant_per_s": {"rev-vdW-DF2": [1.7, 3.8, 5.4], "r²SCAN+rVV10": [1.0, 3.3, 4.9], "optB88-vdW": [2.7, 4.7, 6.1], "RPBE": [2.4, 4.4, 5.9], "range": [1.7, 1.4, 1.2], "range_without_RPBE": [1.7, 1.4, 1.2]}}, "backward": {"rev-vdW-DF2_zero_point_change_to_the_top_eV": -0.03, "rev-vdW-DF2_prefactor_over_the_top_at_300_°C_per_s": "1.2e+13", "log10_rate_constant_per_s": {"rev-vdW-DF2": [0.3, 2.6, 4.2], "r²SCAN+rVV10": [0.0, 2.3, 3.9], "optB88-vdW": [0.1, 2.4, 4.0], "RPBE": [-0.2, 2.1, 3.8], "range": [0.5, 0.5, 0.4], "range_without_RPBE": [0.3, 0.3, 0.3]}}}, "in_rev-vdW-DF2": {"apart": {"CH3NCH*": "C to 2 Al; N to 2 Al", "CH3N*": "N to 3 Al", "CH*": "C to 4 Al"}, "along_the_path": {"before": {"eV_against_the_top_on_the_structures_mesh": -1.23, "parting_C1–N3_Å": 1.53, "bonded": "C to 2 Al; N to 2 Al"}, "top": {"eV_against_the_top_on_the_structures_mesh": 0.0, "parting_C1–N3_Å": 2.66, "bonded": "C to 2 Al; N to 2 Al"}, "after": {"eV_against_the_top_on_the_structures_mesh": -1.15, "parting_C1–N3_Å": 4.23, "bonded": "C to 4 Al; N to 2 Al"}}, "at_the_top": {"bonds_to_the_slab_Å": {"C1–Al(s)": [1.95, 1.95], "N3–Al(s)": [1.88, 1.88]}, "own_bonds_Å": {"C1–H2": 1.1, "N3–C4": 1.46, "C4–H5": 1.11, "C4–H6": 1.1, "C4–H7": 1.1}, "bader_charge_e": -2.75, "bader_charges_e": {"C1": -1.43, "H2": 0.05, "N3": -1.69, "C4": 0.35, "H5": -0.01, "H6": -0.01, "H7": -0.01}, "work_function_eV": {"clean": 4.22, "with_it": 4.08}, "largest_move_of_a_slab_atom_Å": 0.2, "wavenumbers_cm-1": "216i 85 147 155 185 374 475 496 550 553 726 1044 1083 1108 1384 1429 1438 2845 2915 2951 3044", "structure_Å": "C1 0.00 0.00 1.41; H2 0.01 0.00 2.51; N3 2.21 -1.47 1.40; C4 2.55 -1.70 2.79; H5 3.46 -2.33 2.90; H6 1.74 -2.22 3.33; H7 2.75 -0.75 3.32; Al(s) -0.84 -1.11 0.05; Al(s) 0.71 1.20 0.05; Al(s) 3.10 -0.46 0.10; Al(s) 1.61 -2.69 0.10"}}, "run_times": ["a search for a fragment's poses with the learned potential PET-MAD (91 atoms): 519 s on 16 vCPUs (AMD EPYC).", "a search for a step's saddles with the learned potential PET-MAD (91 atoms): 917 s on 16 vCPUs (AMD EPYC).", "rev-vdW-DF2 search for a saddle and its ends in our DFT code, with the learned potential PET-MAD choosing the steps (91 atoms): 591 s on 16 vCPUs (Intel Xeon).", "rev-vdW-DF2 relaxation of a slab in our DFT code (84 atoms): 53 s on 16 vCPUs (Intel Xeon).", "rev-vdW-DF2 single point on a slab in our DFT code, with a search for lower electronic states, 3 runs (84 to 91 atoms): 25 to 516 s each on 16 vCPUs (AMD EPYC, Intel Xeon).", "r²SCAN+rVV10 single point on a slab in our DFT code, with a search for lower electronic states, 2 runs (84 to 91 atoms): 122 to 214 s each on 16 vCPUs (Intel Xeon).", "optB88-vdW single point on a slab in our DFT code, with a search for lower electronic states, 2 runs (84 to 91 atoms): 37 to 47 s each on 16 vCPUs (AMD EPYC, Intel Xeon).", "RPBE single point on a slab in our DFT code, with a search for lower electronic states, 2 runs (84 to 91 atoms): 27 to 58 s each on 16 vCPUs (AMD EPYC, Intel Xeon).", "searches for saddles and their ends with a learned potential, and not DFT (91 atoms): 14 s on one shared H100.", "rev-vdW-DF2 force constants of an adsorbate by finite differences in our DFT code, 2 runs (91 atoms): 218 to 561 s each on 16 vCPUs (AMD EPYC, Intel Xeon)."]}